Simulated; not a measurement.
{"formula": "Ba2Sr2Mg3", "space_group": "R-3m", "property": "Bader charges", "method": {"name": "r²SCAN, with Bader's analysis of the density", "program": "our DFT code", "known_error": "In our tests on over 100 crystals, our DFT code's and VASP's mean charges of an element differed by 0.01 e in the median, and by about 0.3 e at most, in perchlorates, where our DFT code's match a calculation with all the electrons."}, "notes": ["Sites are numbered by element in the order of the structure's list, and are given only where an element's atoms differ by 0.05 e or more.", "A Bader charge is not an oxidation state: in a salt it's usually smaller, and in an alloy it also counts how the atoms share the space.", "Our own script averages the atoms' charges, and gives any maximum of the density on a bond between two like atoms of a non-metal or metalloid to those atoms.", "Electrons between the atoms, as in an electride, count as an atom's unless the density has a maximum there."], "structure": {"cell": {"a": 6.142, "c": 28.797}, "sites": [["Ba", "6c", 0, 0, 0.3805], ["Sr", "6c", 0, 0, 0.1268], ["Mg", "3a", 0, 0, 0], ["Mg", "6c", 0, 0, 0.2528]], "relaxed_in": "r²SCAN", "starting_structure": "a calculated one from the Alexandria database"}, "values": {"mean_charges_e": {"Ba": 0.89, "Sr": 1.02, "Mg": -1.27}, "charges_of_unlike_sites_e": {"Mg1": -0.92, "Mg2": -1.45}, "mean_basin_volumes_Å3": {"Ba": 38.2, "Sr": 33.7, "Mg": 56.6}}, "ground_state": {"method": "r²SCAN", "program": "our DFT code", "energy_above_hull_meV_per_atom": 106, "magnetic_order": "none"}, "run_times": {"this_property": ["Our DFT code, r²SCAN single point with Bader charges (7 atoms, 320 k-points): 27 s on 4 vCPUs (Intel Xeon)."]}}